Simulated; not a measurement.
{"formula": "CaMg14MnO16", "space_group": "P4/mmm", "property": "magnetic ground state among collinear orders", "method": {"name": "r²SCAN+U (U = 1.7 eV on Mn)", "program": "dft", "known_error": "On oxides and halides with a U in our tests, it told rightly whether a magnet has a net moment or is an antiferromagnet in 158 of 184, missed measured ordered moments by 0.3 μB on average, and gave an order to 10 of 11 that really have none. Its competing phases and elements may have used any of our builds. Put on one zero, their energies agreed within 0.13 meV per atom in nine of ten, but about one magnetic run in fifty ended in another state."}, "notes": ["The moments are spins alone, and a site's is that within a sphere whose radius is about 0.4 of its atom's shortest bond.", "A label such as O6 counts that element's sites, in the structure's order.", "In our tests on oxides of divalent Mn or Ni, the gap in r²SCAN with a U was mostly too narrow, by up to 1.8 eV."], "caution": "Some of these results are doubtful; see the notes after them.", "structure": {"cell": {"a": 8.527, "c": 4.287}, "sites": [["Ca", "1a", 0, 0, 0], ["Mg", "2f", 0, 0.5, 0], ["Mg", "4j", 0.2523, 0.2523, 0], ["Mg", "4m", 0.2558, 0, 0.5], ["Mg", "4o", 0.2485, 0.5, 0.5], ["Mn", "1c", 0.5, 0.5, 0], ["O", "1b", 0, 0, 0.5], ["O", "1d", 0.5, 0.5, 0.5], ["O", "2e", 0, 0.5, 0.5], ["O", "4k", 0.2504, 0.2504, 0.5], ["O", "4l", 0.2629, 0, 0], ["O", "4n", 0.245, 0.5, 0]], "relaxed_in": "r²SCAN+U (U = 1.7 eV on Mn)", "starting_structure": "a calculated one from the Materials Project"}, "values": {"magnetic_order": "antiferromagnetic", "kind_of_order_is_decided_in_this_method": true, "net_moment_μB_per_formula_unit": 0.0, "site_moments_μB": {"Mn": [4.18, -4.18], "O6": [0.04, -0.04]}, "list_of_orders": [{"order": "the ground state's order (spins opposed in all of the Mn–Mn pairs at 4.29 Å and none at 8.53 Å)", "energy_meV_per_magnetic_atom": -24}, {"order": "spins opposed in all of the Mn–Mn pairs at 4.29 Å and half at 8.53 Å", "energy_meV_per_magnetic_atom": -24}, {"order": "spins opposed in all of the Mn–Mn pairs at 4.29 Å and all at 8.53 Å", "energy_meV_per_magnetic_atom": -24}, {"order": "spins opposed in none of the Mn–Mn pairs at 4.29 Å and all at 8.53 Å", "energy_meV_per_magnetic_atom": -0.1}, {"order": "parallel spins", "energy_meV_per_magnetic_atom": 0}]}, "ground_state": {"method": "r²SCAN+U", "program": "dft", "energy_above_hull_meV_per_atom": 43}, "notes_on_the_results": {"notes": ["By their coarse meshes of k-points, the list's energies can be several meV off.", "Spins are opposed in all of the Mn–Mn pairs at 4.29 Å. The spins form alternating (001) layers, 4.3 Å apart. The pairs that O bridges at over 140° are Mn–O–Mn at 4.29 Å (180°), all opposed.", "This is the lowest state found from six collinear starts. The list's distances and energies, per Mn, are from rougher runs with fewer k-points, on the structure relaxed from parallel spins. With the full k-points, and relaxed only where that promised a gain, this state lies 24 meV per Mn below parallel spins. Relaxing this order promised next to no gain, so its structure is the one to which the parallel start relaxed. The list leaves out further states, from 0.0 up."]}}